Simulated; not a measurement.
{"formula": "LaAsS", "space_group": "Pnma", "property": "plasma frequency and Fermi velocity", "method": {"name": "r²SCAN", "program": "The DFT code and BoltzTraP2 26.3.1", "known_error": "In our tests on 28 metals, its plasma frequencies missed the measured ones by 13% in the median and were mostly too high, most of all in the magnets Fe and FeSn, at 1.7 and 2.6 times the measured."}, "caution": "Some of these results are doubtful; see the notes after them.", "structure": {"cell": {"a": 17.788, "b": 3.972, "c": 4.08}, "sites": [["La", "4c", 0.1464, 0.25, 0.2299], ["As", "4c", 0.0025, 0.25, 0.6982], ["S", "4c", 0.3142, 0.25, 0.2328]], "relaxed_in": "r²SCAN", "starting_structure": "a calculated one from the Materials Project"}, "values": {"plasma_frequency_eV": null, "rms_fermi_velocity_1e5_m_per_s": null, "resistivity_times_mean_free_path_1e-16_ohm_m2": null}, "ground_state": {"method": "r²SCAN", "program": "dft", "energy_above_hull_meV_per_atom": 0, "magnetic_order": "none"}, "notes_on_the_results": {"notes": ["BoltzTraP2 interpolated the bands from 2244 irreducible k-points. The sums over the Fermi surface are at 300 K, without spin–orbit coupling. The plasma frequency is Drude's, unscreened. All electrons are taken to have one mean free path λ, which isn't calculated. Correlations that make electrons heavier are left out. The figures below failed a check, so they are only a guide, and aren't given as values.", "The plasma frequency is 0.34 eV along b, 0.18 along c and 0.05 along a, with a root mean square of 0.22. The root-mean-square velocity is 4.64 × 10⁵ m/s.", "The resistivity times λ is 2400 × 10⁻¹⁶ Ω m² along b, 6600 along c and 75000 along a, with a harmonic mean of 5100. A product of over 999 isn't given as a value, since it is only rough, and the k-mesh's noise can make it far too low.", "With under 0.02 states per eV and atom at the Fermi level the sums are unsure, since the k-meshes may miss or misjudge such small pockets of carriers. The valence and conduction bands overlap by next to nothing, if at all, so the number of carriers depends strongly on the temperature.", "These figures aren't quite converged: between the two densest k-meshes that were used, the lowest, the middle and the highest plasma frequency differ by 0.02, 0.00 and 0.02 eV, and their root mean square by 4%.", "A plasma frequency under 0.2 eV may be mostly the k-mesh's noise.", "These figures fail our check of the slopes at some points, where the interpolated ones are about 36% too shallow.", "The remaining notes are on the crystal's structure and ground state.", "Learned potentials relaxed some other structures of this formula and put them higher, and DFT didn't calculate them, so one may still be lower.", "The ground state's bands, in r²SCAN, touch or overlap only slightly, and that functional can close a real gap."]}, "run_times": {"this_property": ["r²SCAN single point with band energies, 10 runs (12 atoms, 84 k-points): from 5 s (bands at 60 k-points) to 65 s (bands at 360 k-points) on 16 vCPUs, summing to 4.8 min.", "BoltzTraP2, band interpolation and Boltzmann transport, 5 runs (12 atoms, 4 bands): from 2 s (60 irreducible k-points) to 29 s (2,244 irreducible k-points) on 4 vCPUs (AMD EPYC), summing to 42 s.", "Together these used 80 vCPU-minutes."]}}